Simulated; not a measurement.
{"formula": "Li2PdH4", "space_group": "I4/mmm", "property": "relaxed structure and formation energy", "method": {"name": "r²SCAN", "program": "dft", "known_error": "On compounds other than oxides and halides in our tests, it missed measured formation enthalpies by 0.06 eV per atom and volumes by 1.6% on average. Its competing phases and elements may have used any of our builds. Put on one zero, their energies agreed within 0.13 meV per atom in nine of ten, but about one magnetic run in fifty ended in another state."}, "notes": ["A learned potential took the relaxation's first steps, and DFT finished it. No distortion of lower symmetry was looked for, except any that an order of spins or orbitals brings, so the crystal may be unstable against one.", "The hull is built from a list of measured and predicted phases of these elements, in the same method. Most of those were relaxed by a learned potential and then loosely by DFT, which in a few left the potential's cell as it was.", "In our tests the cohesive energies of 22 transition metals missed by 0.4 eV per atom on average, and a compound carries its elements' errors in proportion.", "The formation energy leaves out zero-point energy, which matters with so much hydrogen.", "Through its 8 H, Li shares faces with 2 Li, edges with 4 Li and 4 Pd, and corners with 8 Li. Through its 4 H, Pd shares edges with 8 Li.", "The formation energy is relative to bcc Li, fcc Pd (ferromagnetic in r²SCAN, unlike the real metal; the moments lower that metal by about 10 meV per Pd atom) and H₂ molecules.", "The gap in r²SCAN is typically 20 to 30% too narrow, by our tests."], "values": {"formation_energy_eV_per_atom": -0.344, "energy_above_hull_meV_per_atom": 13, "cohesive_energy_eV_per_atom": 2.71, "band_gap_eV": 1.67, "gap_is_direct": false, "least_direct_gap_eV": 2.38, "density_g_per_cm3": 3.14, "volume_Å3_per_atom": 9.39, "magnetic_order": "none", "dimensions_of_bonding": 3, "is_polar": false, "nearest_neighbours_Å": {"Pd–H": 1.63, "Li–H": 2.22}, "neighbours": {"Li": "8 H at 2.22 Å [LiH₈ cube]", "Pd": "4 H at 1.63 Å [PdH₄ square]", "H": "1 Pd at 1.63 Å and 4 Li at 2.22 Å"}, "shortest_distances_of_other_pairs_Å": {"Li–Pd": 2.8, "Li–Li": 2.82}, "lowest_mixture_of_other_formulas": [{"formula": "LiPdH2", "space_group": "I4_1/amd", "share_of_atoms": 0.571, "formation_energy_eV_per_atom": -0.39, "structure_is_from": "OQMD"}, {"formula": "LiH", "space_group": "Fm-3m", "share_of_atoms": 0.286, "formation_energy_eV_per_atom": -0.468, "structure_is_from": "the Materials Project"}, {"formula": "H2", "share_of_atoms": 0.143}], "energy_above_that_mixture_meV_per_atom": 13}, "structure": {"cell": {"a": 4.829, "c": 5.637}, "sites": [["Li", "4d", 0, 0.5, 0.25], ["Pd", "2a", 0, 0, 0], ["H", "8h", 0.2392, 0.2392, 0]], "relaxed_in": "r²SCAN", "before_relaxation": {"source": "a calculated one, made by putting other elements into a structure from the Materials Project or the Crystallography Open Database and relaxing it with the learned potential PET-OMat", "space_group": "I4/mmm", "cell": {"a": 4.808, "c": 5.693}, "sites": [["Li", "4d", 0, 0.5, 0.25], ["Pd", "2a", 0, 0, 0], ["H", "8h", 0.2426, 0.2426, 0]]}}, "notes_on_the_results": {"notes": ["Learned potentials relaxed some other structures of this formula and put them higher, and DFT didn't calculate them, so one may still be lower. The nearest is in space group P4_2/mnm, and is estimated to lie about 15 meV per atom higher.", "The relaxed crystal is itself among the listed phases, one built by analogy with a form of Na₂PdH₄.", "No moments survive from a start with parallel spins.", "The band gap is indirect, from the zone-boundary point k = (0, 0, 1) to the zone-boundary point k = (0.5, 0.5, 0.5). The least direct gap lies at the zone-boundary point k = (0.5, 0.5, 0.5). Here k is in the reciprocal axes of the conventional cell."]}, "run_times": {"relaxation_and_ground_state": ["The learned potential PET-MAD, first guess at the structure, which DFT may not use (7 atoms): 14 s on 4 vCPUs (AMD EPYC).", "r²SCAN single point, 2 runs (7 atoms): 4 s (5×5×5 k-mesh, spin-polarised) and 5 s (576 k-points) on 4 vCPUs.", "r²SCAN relaxation (7 atoms, 5×5×5 k-mesh, 6 steps): 8 s on 4 vCPUs (Intel Xeon Platinum 8175M).", "r²SCAN single point with band energies, 2 runs (7 atoms, 5×5×5 k-mesh): 3 s (bands at 16 k-points) and 4 s (bands at 89 k-points) on 4 vCPUs.", "Together these used 2.5 vCPU-minutes."]}}